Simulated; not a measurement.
{"formula": "RbNaTl2Br4", "space_group": "P2/m", "property": "band gap", "method": {"name": "HSE06, without phonons or spin–orbit coupling, but for the values that name the coupling", "program": "dft", "known_error": "In our tests on ten halides of Tl or Pb, HSE06 without spin–orbit coupling missed the measured gap by 0.3 eV on average, either way."}, "notes": ["The change that spin–orbit coupling makes to the gap is from HSE06 made self-consistent with it.", "In our tests on five halides of Tl or Pb, HSE06's gap with the coupling was 0.4 to 1.0 eV narrower than the measured one.", "Coordinates of k are in the reciprocal axes of the conventional cell."], "values": {"band_gap_eV": 3.71, "gap_type": "direct", "valence_top_at": "zone-boundary point k = (0, 0, 0.5)", "conduction_bottom_at": "zone-boundary point k = (0, 0, 0.5)", "least_direct_gap_eV": 3.71, "band_gap_with_spin_orbit_eV": 3.5, "least_direct_gap_with_spin_orbit_eV": 3.5}, "structure": {"cell": {"a": 7.959, "b": 4.568, "c": 8.065, "beta": 108.9}, "sites": [["Rb", "1a", 0, 0, 0], ["Na", "1e", 0.5, 0.5, 0], ["Tl", "1f", 0, 0.5, 0.5], ["Tl", "1g", 0.5, 0, 0.5], ["Br", "2m", 0.2727, 0, 0.769], ["Br", "2n", 0.2671, 0.5, 0.2404]], "relaxed_in": "r²SCAN+rVV10", "starting_structure": "a calculated one from the Alexandria database"}, "ground_state": {"method": "r²SCAN+rVV10", "program": "dft", "energy_above_hull_meV_per_atom": 50, "band_gap_eV": 3.22, "band_gap_with_spin_orbit_eV": 2.97, "magnetic_order": "none"}, "run_times": {"this_property": ["HSE06 single point with band energies, 2 runs (8 atoms, bands at 2 k-points): 8 s (18 k-points) and 12 s (16 k-points) on 16 vCPUs (Intel Xeon).", "HSE06+SOC single point with band energies (8 atoms, 18 k-points, bands at 2 k-points): 41 s on 16 vCPUs (Intel Xeon).", "Together these used 16 vCPU-minutes."]}}